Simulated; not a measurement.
{"formula": "TlOF", "space_group": "Pnma", "property": "effective masses", "method": {"name": "r²SCAN without spin–orbit coupling or phonons, as the bare bands' conductivity masses, averaged over each edge's carriers at 300 K", "program": "The DFT code and BoltzTraP2 26.3.1"}, "notes": ["A carrier's mass is the harmonic mean over directions.", "The distance to the next band is the least at one k-point, among the states within 0.1 eV of the edge.", "Coordinates of k are in the reciprocal axes of the conventional cell."], "caution": "Some of these results are doubtful; see the notes after them.", "structure": {"cell": {"a": 7.149, "b": 4.07, "c": 5.545}, "sites": [["Tl", "4c", 0.1331, 0.25, 0.2082], ["O", "4c", 0.3628, 0.25, 0.4481], ["F", "4c", 0.3996, 0.25, 0.9367]], "relaxed_in": "r²SCAN", "starting_structure": "a calculated one from the Open Quantum Materials Database"}, "values": {"electron_mass_mₑ": 0.32, "electron_masses_by_direction_mₑ": {"along a": 0.28, "along c": 0.31, "along b": 0.38}, "electron_density_of_states_mass_mₑ": 0.32, "effective_density_of_conduction_states_at_300_K_per_cm3": 4.5e+18, "conduction_bottom_at": "Γ", "distance_to_the_next_conduction_band_eV": 3.46, "hole_mass_mₑ": 2.2, "hole_masses_by_direction_mₑ": {"along b": 1.2, "along a": 2.1, "along c": 11}, "hole_density_of_states_mass_mₑ": 6.4, "effective_density_of_valence_states_at_300_K_per_cm3": 4.1e+20, "valence_top_at": "near k = (0.03, 0.48, 0.12)", "distance_to_the_next_valence_band_eV": 0.0}, "ground_state": {"method": "r²SCAN", "program": "dft", "energy_above_hull_meV_per_atom": 0, "magnetic_order": "none"}, "notes_on_the_results": {"notes": ["The gap of these bands, 0.83 eV, is well under HSE06's with spin–orbit coupling, 1.65, so a light band's mass is probably too light.", "The remaining notes are on the crystal's structure and ground state.", "At its size, the gap in r²SCAN is typically 20 to 40% too narrow, by our tests, and can be under half the real one."], "on_the_method": {"known_error": "These bands' gap is far from HSE06's, which our tests don't cover, and a light band's mass can then be off by a factor of two or more."}}, "run_times": {"this_property": ["r²SCAN single point with band energies, 2 runs (12 atoms, 144 k-points): 9 s (bands at 1 k-point) and 12 s (bands at 72 k-points) on 4 vCPUs (Intel Xeon).", "r²SCAN single point with band energies, 5 runs (12 atoms, 144 k-points): from 6 s (bands at 251 k-points) to 12 s (bands at 261 k-points) on 16 vCPUs (Intel Xeon), summing to 48 s.", "BoltzTraP2, band interpolation and Boltzmann transport (12 atoms, 5 bands, 796 irreducible k-points): 28 s on 4 vCPUs (AMD EPYC).", "Together these used 16 vCPU-minutes."]}}